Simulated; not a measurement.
{"formula": "CaMg2Cu", "space_group": "Cmcm", "property": "orbital make-up of the electronic states", "method": {"name": "r²SCAN, with Löwdin's projections of the states", "program": "our DFT code", "known_error": "In our tests on 61 crystals, our DFT code and VASP agreed within 0.05 eV on a centre and 1 point on a share nine times in ten, but another choice of orbitals often changes a share by 10 to 60% of itself, and typically moves a centre by 0.1 eV, or by 0.3 for an early metal's d and 0.7 for a metal's p."}, "notes": ["Our DFT code projects the states on free atoms' orbitals, made orthogonal by Löwdin's method, and our own script averages over energy, so counts and shares are approximate.", "A shell's centre is the mean energy of the middle 80% of its filled states, over all its element's atoms, and its marks are the means around their 10% and 90% points. Its count includes its share of the bonds, so a formally empty shell has one too.", "Energies are from the Fermi level, and states are counted down to −12 eV. A shell may have gaps between its marks, so its centre is a mean and needn't be a level. Weight in a distant band can pull a mark far out, and the centre too.", "Densities of states are of both spins, and are converged to about 5%, except beside narrow peaks and in dips. Those at the Fermi level are averaged over about 0.1 eV, so beside a steep edge they take in its tail.", "The empty d shell of Ca is projected on for the shares, and not for the counts.", "The d shell of Ca is wide enough to take in part of the neighbours' states, so its weight at the Fermi level can be too high."], "caution": "Some of these results are doubtful; see the notes after them.", "values": {"filled_shells": {"Cu 3d": {"electrons_per_atom": 9.9, "centre_eV": -3.07, "lower_mark_eV": -3.3, "upper_mark_eV": -2.8}}, "states_at_the_fermi_level_per_eV_per_atom": 0.48, "mean_states_per_eV_per_atom_in_ranges_from_the_fermi_level": {"−1.5 to 0 eV": 0.44, "−0.3 to 0 eV": 0.52, "0 to 0.3 eV": 0.47, "0 to 1.5 eV": 0.44}, "shares_at_the_fermi_level_percent": {"Ca 3d": 33, "Cu 3d": 3, "the rest": 65}, "states_at_the_fermi_level_per_eV_per_atom_of_its_element": {"Ca 3d": 0.62, "Cu 3d": 0.049}}, "structure": {"cell": {"a": 4.276, "b": 10.513, "c": 8.136}, "sites": [["Ca", "4c", 0, 0.0553, 0.25], ["Mg", "8f", 0, 0.3438, 0.0579], ["Cu", "4c", 0, 0.7683, 0.25]], "relaxed_in": "r²SCAN", "starting_structure": "a calculated one from the Open Quantum Materials Database"}, "ground_state": {"method": "r²SCAN", "program": "our DFT code", "energy_above_hull_meV_per_atom": 11, "magnetic_order": "none"}, "notes_on_the_results": {"notes": ["Within 1.5 eV of the Fermi level the density of states, per eV and atom and averaged over about 0.1 eV, is highest (0.57) at −0.30 eV. Within 1.5 eV of the Fermi level it is lowest (0.29) at +1.35 eV.", "The rest of the states lies in shells that aren't named, such as most elements' outer s, or in no orbital, as between the atoms. At the Fermi level it is so large that the named shells are a poor description. Most metals' empty p shells aren't projected on, so their neighbours' counts and shares take in part of that weight."]}, "run_times": {"this_property": ["Our DFT code, r²SCAN single point with density of states, 2 runs (8 atoms, 405 k-points, 2,312-point k-mesh for the density of states): 20 s each on 16 vCPUs (AMD EPYC).", "Of these, the runs added for the analysis of the shells (methods run: r²SCAN) used 5.3 vCPU-minutes.", "Of these, the runs added for the analysis of the Fermi level (methods run: r²SCAN) used 5.3 vCPU-minutes.", "A calculation may also rest on runs that weren't added for it."]}}